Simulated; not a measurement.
{"formula": "Gd0.5Er0.5PdSi", "space_group": "Pmmn", "property": "random alloy", "of": {"alloy": "Gd1-xErxPdSi", "x": 0.5}, "method": {"name": "r²SCAN on a special quasirandom cell of 48 atoms, at 0 K and without the entropy of mixing", "program": "Our DFT code, and icet 4.0 for the arrangement", "known_error": "We have no test on such alloys, and in our tests on eight alloys of two metals, the mixing energy missed the measured or fitted one by 17 meV per atom on average, and by 48 in Cu–Au."}, "notes": ["Holding 4f in the core leaves false steps in volume: in our tests on insulators it was about 2% too large with Pr or Nd and 1 to 2% too small with Dy to Tm, against about 0.5% too large with La, Y or Lu. So the end members' difference in size, and the mixing energy that comes from it, can be far off where that difference is small.", "The cell's spins were started in the antiferromagnetic order that was found for GdPdSi. No other start was tried, so a lower state may exist, and a real alloy's spins may be disordered. The mixing energy is taken from each end member's own lowest state, which for ErPdSi has no moments.", "All these orders and moments are of the electrons outside the 4f shells of Er, which are held in the core. Real 4f moments add to or oppose them, and can outweigh them.", "Gd is spread evenly over 3 kinds of site, though real atoms may prefer one.", "Er is calculated as trivalent, with its 4f electrons held in the core, so their moment and levels are left out. Its PAW file is pslibrary's, regenerated with an added f projector that was set by agreement with VASP.", "Holding 4f in the core leaves false steps in formation energy from one lanthanide to the next. Gd's and Lu's, with 4f in the valence, are 0.15 and 0.2 too weak on that scale. The steps are smaller in alloys. A frozen 4f shell overstates the lanthanides' contraction."], "values": {"mixing_energy_meV_per_atom": 3.2, "interaction_parameter_eV_per_shared_site": 0.038, "formation_energy_eV_per_atom": -1.028, "net_spin_moment_without_the_4f_moments_of_Er_μB_per_atom": null, "mean_sizes_of_spin_moments_in_atomic_spheres_without_the_4f_moments_of_Er_μB": {"Gd": 7.06}, "density_g_per_cm3": 8.8, "volume_Å3_per_atom": 18.67, "volume_above_vegards_law_percent": 0.0}, "structure": {"origin_choice": 2, "cell": {"a": 4.316, "b": 13.966, "c": 7.431}, "sites": [[{"Gd": 0.5, "Er": 0.5}, "2a", 0.25, 0.25, 0.199], [{"Gd": 0.5, "Er": 0.5}, "2b", 0.25, 0.75, 0.2079], [{"Gd": 0.5, "Er": 0.5}, "4e", 0.25, 0.0021, 0.2899], ["Pd", "4e", 0.25, 0.1415, 0.576], ["Pd", "4e", 0.25, 0.5941, 0.9184], ["Si", "4e", 0.25, 0.104, 0.9073], ["Si", "4e", 0.25, 0.6581, 0.5909]], "relaxed_in": "r²SCAN", "starting_structure": "one between the relaxed GdPdSi and ErPdSi, both begun in the structure of GdPdSi, which is a calculated one from the Open Quantum Materials Database"}, "ground_state": {"method": "r²SCAN", "program": "our DFT code", "energy_above_hull_meV_per_atom": 3}, "notes_on_the_results": {"notes": ["The mixing energy takes the end members on the cell's own k-points, and would be 3.0 meV per atom with them on their usual meshes. In our tests on small cells of metals, the k-points left errors of up to 4 meV per atom in the mixing energy.", "The cell's net moment of 0.30 μB per atom doesn't count as a value, since it depends on how this one arrangement shares the atoms between the two directions of spin.", "The structure is the supercell's average, in GdPdSi's symmetry, and the atoms lie up to 0.04 Å from its sites. A learned potential took the relaxation's first steps, and DFT finished it.", "The formation energy is relative to hcp Er (taken without spin, though weak 5d moments would lower that metal by about 20 meV per atom in r²SCAN with 4f frozen), ferromagnetic hcp Gd, fcc Pd (ferromagnetic in r²SCAN, unlike the real metal; the moments lower that metal by about 10 meV per Pd atom) and diamond Si."]}, "run_times": {"this_property": ["The learned potential PET-OMat, first guess at the structure, which DFT may not use, 2 runs (24 atoms): 8 to 9 s each on 4 vCPUs (AMD EPYC).", "Our DFT code, r²SCAN single point, 2 runs (24 atoms, spin-polarised): 44 s (24 k-points) and 69 s (30 k-points) on 4 vCPUs.", "Our DFT code, r²SCAN single point, 71 runs: from 10 s (24 atoms, 112 k-points, light settings) to 14 min (48 atoms, 120 k-points, spin-polarised) on 16 vCPUs, summing to 67 min.", "Our DFT code, r²SCAN relaxation, 4 runs: from 15 s (24 atoms, 135 k-points, 5 steps) to 11 min (48 atoms, 60 k-points, spin-polarised, 4 steps) on 16 vCPUs, summing to 13 min.", "Our DFT code, r²SCAN single point with band energies, 2 runs (24 atoms): 36 s (112 k-points, bands at 127 k-points) and 3.9 min (216 k-points, bands at 115 k-points, spin-polarised) on 16 vCPUs (AMD EPYC).", "The learned potential PET-OMat, relaxations of the shaken end members, with the choice of their supercell (48 atoms): 24 s on 4 vCPUs (AMD EPYC).", "icet and the learned potential PET-OMat, search for a special quasirandom structure, and its relaxation to start DFT from (48 atoms): 28 s on 4 vCPUs (AMD EPYC).", "Together these used 23 vCPU-hours.", "Its runs, timed or not, include those on its pure end members."]}}